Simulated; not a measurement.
{"formula": "ThCr2B6", "space_group": "Immm", "property": "electric field gradients and quadrupole couplings", "method": {"name": "r²SCAN", "program": "dft", "known_error": "In our tests on 74 crystals, 83 quadrupole couplings of various elements lay typically 10% from the measured ones, and within 25% four times in five, though small ones can be far off."}, "notes": ["The gradients are for atoms at rest. Vzz is the tensor's principal value of largest size. A coupling is the size of eQVzz/h, for the isotope's tabulated quadrupole moment Q (Stone, IAEA, INDC(NDS)-0833, 2021). A site's number counts its element's sites in the structure's order.", "Spin–orbit coupling is left out, which can move the gradients at and beside Th. In our tests it moved some heavy elements' by next to nothing, and Bi's in Bi₂Se₃ by over half.", "We haven't compared a gradient at Th with measurement, so the known error doesn't cover it."], "caution": "Some of these results are doubtful; see the notes after them.", "structure": {"cell": {"a": 3.107, "b": 6.553, "c": 8.341}, "sites": [["Th", "2a", 0, 0, 0], ["Cr", "4j", 0.5, 0, 0.3453], ["B", "4h", 0, 0.1404, 0.5], ["B", "8l", 0, 0.2361, 0.3035]], "relaxed_in": "r²SCAN", "starting_structure": "a measured one from the Crystallography Open Database"}, "values": {"sites": {"Th": {"Vzz_1e21_V_per_m2": 44.3, "asymmetry": 0.29, "isotope": "229Th", "quadrupole_coupling_size_MHz": 3330, "highest_NQR_line_MHz": 983}, "Cr": {"Vzz_1e21_V_per_m2": 5.75, "asymmetry": 0.51, "isotope": "53Cr", "quadrupole_coupling_size_MHz": 20.9, "highest_NQR_line_MHz": 10.9}, "B1": {"Vzz_1e21_V_per_m2": -0.25, "asymmetry": 0.74, "Vzz_axis": "along c", "isotope": "11B", "quadrupole_coupling_size_MHz": 0.241, "highest_NQR_line_MHz": 0.131}, "B2": {"Vzz_1e21_V_per_m2": -0.58, "asymmetry": 0.74, "Vzz_axis": "at 30° to its shortest bond (to B)", "isotope": "11B", "quadrupole_coupling_size_MHz": 0.572, "highest_NQR_line_MHz": 0.311}}}, "ground_state": {"method": "r²SCAN", "program": "dft", "energy_above_hull_meV_per_atom": 0, "magnetic_order": "none"}, "notes_on_the_results": {"notes": ["By Löwdin's projections, B1's p orbital along the axis of Vzz holds 0.86 electrons, and the two across it 0.86 each on average; B2's p orbital along the axis of Vzz holds 0.90 electrons, and the two across it 0.81 each on average. These counts move charge from anions to cations, so they compare only between sites with like neighbours, and to about 0.03 electron. In our tests an imbalance of under 0.2 electron followed the gradient poorly.", "At Th and Cr, a coarser mesh of k-points may change the gradient by up to a quarter, or by 0.04 × 10²¹ V/m² where it is small."]}, "run_times": {"this_property": ["r²SCAN single point with electric field gradients, 2 runs (9 atoms): 9 s (2,304 k-points) and 15 s (5,120 k-points) on 16 vCPUs (AMD EPYC).", "r²SCAN single point (9 atoms, 1,152 k-points): 19 s on 4 vCPUs (AMD EPYC).", "Together these used 7.7 vCPU-minutes."]}}